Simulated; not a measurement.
{"formula": "LaPd2As2", "space_group": "I4/mmm", "property": "relaxed structure and ground state", "method": {"name": "RPBE", "program": "dft", "in_general": "The crystal is relaxed with density functional theory in a plane-wave PAW code, using RPBE, a GGA functional, with spin. DFT starts from a learned potential's guess (PET-MAD or PET-OMat) where that lies near the starting structure, and from the starting structure too where the guess goes far. A few collinear magnetic orders are tried wherever a moment survives, and the relaxation keeps the starting symmetry unless such an order lowers it. All this is at 0 K, for perfectly ordered crystals, without zero-point energy, spin–orbit coupling, a Hubbard U or long-range dispersion forces."}, "values": {"volume_Å3_per_atom": 20.41, "density_g_per_cm3": 8.16, "formation_energy_eV_per_atom": -0.857, "band_gap_eV": 0.0, "magnetic_order": "none"}, "structure": {"cell": {"a": 4.385, "c": 10.615}, "sites": [["La", "2a", 0, 0, 0], ["Pd", "4d", 0, 0.5, 0.25], ["As", "4e", 0, 0, 0.3792]], "relaxed_in": "RPBE", "starting_structure": "a calculated one from the Materials Project", "before_relaxation": {"space_group": "I4/mmm", "cell": {"a": 4.33, "c": 10.443}, "sites": [["La", "2a", 0, 0, 0], ["Pd", "4d", 0, 0.5, 0.25], ["As", "4e", 0, 0, 0.3796]]}}, "notes_on_the_results": {"notes": ["Relaxed LaPd₂As₂: space group I4/mmm, 5 atoms in the primitive cell, 20.41 Å³ per atom, 8.16 g/cm³", "Neighbours: La has 8 As at 3.36 Å and 8 Pd at 3.44 Å [2 more As at 4.03 Å]. Pd has 4 As at 2.59 Å, 4 Pd at 3.10 Å and 4 La at 3.44 Å [PdAs₄ tetrahedron, angles 106 to 116°]. As has 1 As at 2.56 Å, 4 Pd at 2.59 Å and 4 La at 3.36 Å.", "Formation energy: −0.857 eV per atom, from double hcp La (space group P6_3/mmc), fcc Pd (space group Fm-3m, ferromagnetic in RPBE, unlike the real metal) and grey As (space group R-3m).", "Magnetism: no moments. No lower state came from starting with parallel spins.", "Band gap (RPBE): none, so it is a metal. The density of states at the Fermi level, averaged over about 0.1 eV, is 0.34 per eV per atom."]}, "run_times": {"this_calculation": ["RPBE single point, 5 runs (5 atoms): from 7 s (400 k-points, light settings) to 22 s (128 k-points, spin-polarised) on 4 vCPUs (Intel Xeon), summing to 58 s.", "RPBE relaxation (5 atoms, 400 k-points, 5 steps): 13 s on 4 vCPUs (Intel Xeon).", "RPBE single point with band energies (5 atoms, 512 k-points, bands at 199 k-points): 14 s on 4 vCPUs (Intel Xeon).", "Together these used 5.7 vCPU-minutes."]}}